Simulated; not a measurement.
{"formula": "Ce(H2PO2)3·H2O", "space_group": "P-1", "property": "band gap and magnetic moments under pressure", "method": {"name": "r²SCAN+rVV10, from cells of slightly less and more volume with the shape and atoms relaxed, at 0 K", "program": "dft", "known_error": "In our tests of r²SCAN on nine mostly stiff crystals without moments, the gap's dE/d ln V was on average 1.0 eV from the measured one and its dE/dP 7 meV per GPa, though a soft crystal's error per GPa can be many times that, and those tests say nothing of a magnet's slopes."}, "notes": ["Its molecules, chains or layers are only weakly bound to one another, so the modulus, and any slope per GPa, is rough.", "The remaining notes are on the crystal's structure and ground state.", "r²SCAN leaves the 4f electron of trivalent Ce at the Fermi level, which can make an insulator a metal. A partly filled 4f shell has several states in r²SCAN, and a calculation can end in one that is up to 0.1 eV per atom above the lowest.", "r²SCAN+rVV10 can choose the wrong magnetic order, or give one to a crystal that really has none."], "caution": "Some of these results are doubtful; see the notes after them.", "values": {"gap_slope_with_pressure_meV_per_GPa": -5.5, "gap_slope_with_log_volume_eV": 0.14, "least_direct_gap_slope_with_log_volume_eV": 0.13, "log_moment_slope_with_log_volume": 0.0, "hydrostatic_bulk_modulus_GPa": 25.8}, "structure": {"cell": {"a": 7.096, "b": 7.941, "c": 8.68, "alpha": 109.99, "beta": 98, "gamma": 105.84}, "sites": [["Ce", "2i", 0.1517, 0.3132, 0.3726], ["H", "2i", 0.0561, 0.3553, 0.8787], ["H", "2i", 0.1922, 0.7907, 0.4685], ["H", "2i", 0.1751, 0.9958, 0.5483], ["H", "2i", 0.2288, 0.1707, 0.9155], ["H", "2i", 0.3545, 0.6539, 0.9216], ["H", "2i", 0.3744, 0.8867, 0.8319], ["H", "2i", 0.4549, 0.8614, 0.2539], ["H", "2i", 0.4486, 0.5653, 0.1246], ["P", "2i", 0.0337, 0.1866, 0.9068], ["P", "2i", 0.3543, 0.6927, 0.7748], ["P", "2i", 0.4675, 0.7018, 0.2866], ["O", "2i", -0.0103, 0.2173, 0.0782], ["O", "2i", 0.1176, 0.9788, 0.2451], ["O", "2i", 0.1377, 0.8698, 0.5523], ["O", "2i", 0.1513, 0.5706, 0.6466], ["O", "2i", 0.285, 0.63, 0.3482], ["O", "2i", 0.323, 0.2443, 0.603], ["O", "2i", 0.4646, 0.337, 0.2882]], "relaxed_in": "r²SCAN+rVV10", "starting_structure": "a measured one from the Crystallography Open Database"}, "ground_state": {"method": "r²SCAN+rVV10", "program": "dft", "energy_above_hull_meV_per_atom": 54, "band_gap_eV": 1.06, "magnetic_order": "ferromagnetic", "kind_of_order_is_decided_in_this_method": false}, "notes_on_the_results": {"notes": ["With 2% less and more volume (steps of 0.02 in ln V), and the shape and atoms relaxed, in the same magnetic order, the pressure changes by +0.55 and −0.49 GPa, which is a bulk modulus of 25.8 GPa. Each 1% of volume changes a by 0.23%, b by 0.41% and c by 0.29%, and the angles too.", "The r²SCAN+rVV10 gap changes by −3 meV when squeezed and by +3 meV when stretched, so dE/d ln V is 0.14 eV and dE/dP is −5.5 meV per GPa.", "The least direct gap changes by −3 meV when squeezed and by +3 meV when stretched, so its dE/d ln V is 0.13 eV and its dE/dP is −5.1 meV per GPa.", "The integral of the spin density's size, which is 0.06 μB per atom, changes by 0.00% when squeezed and by +0.01% when stretched, so d ln m/d ln V is 0.00. The net moment doesn't change.", "A slope of under 1 eV in the volume is within the method's error, so even its sign is unsure.", "The remaining notes are on the crystal's structure and ground state.", "The magnetic order is undecided, since the lowest states are too close to rank with confidence.", "Beside the open 4f shell of trivalent Ce, the gap in r²SCAN+rVV10 usually opens at the 4f levels, and one of this size was typically a third of HSE06's in our tests."]}, "run_times": {"this_property": ["r²SCAN+rVV10 relaxation in a fixed cell, with its SCF unconverged, 6 runs (38 atoms, 96 k-points, spin-polarised): 5.5 to 6.8 min each on 16 vCPUs (AMD EPYC), summing to 36 min.", "r²SCAN+rVV10 relaxation in a fixed cell, 6 runs (38 atoms, 96 k-points, spin-polarised): from 3.9 min (1 step) to 21 min (9 steps) on 32 vCPUs (AMD EPYC), summing to 80 min.", "r²SCAN+rVV10 relaxation in a fixed cell, 5 runs (38 atoms, 96 k-points, spin-polarised): from 7.7 min (5 steps) to 23 min (10 steps) on 16 vCPUs (AMD EPYC), summing to 76 min.", "r²SCAN+rVV10 single point with band energies, 3 runs (38 atoms, 96 k-points, bands at 55 k-points, spin-polarised): 5.0 to 7.4 min each on 16 vCPUs (AMD EPYC), summing to 20 min.", "Together these used 78 vCPU-hours."]}}